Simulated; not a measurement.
{"material": "ZrW₂ on SiGe(001)", "family": "metallic compounds on silicon and germanium", "design": {"semiconductor": "SiGe", "face": "(001)", "contact": "ZrW2"}, "name": "ZrW₂ on SiGe(001)", "semiconductor": "SiGe", "semiconductor_face": "(001)", "contact": "ZrW2", "contact_structure": "relaxed from COD 1540828", "contact_space_group": "Fd-3m", "spin": "none, so any magnetic order is left out", "terminating_element": null, "segregated_element": null, "method": "Periodic cells of alternating semiconductor and contact, each with two interfaces and its own orientation of the contact, which takes the strain. The learned potential PET-MAD chose each cell's endings and arrangement. Our DFT code then relaxed all but the semiconductor's middle in r²SCAN (PAW, 480 eV). A barrier joins r²SCAN's Fermi level to the bulk's HSE06 band edges through the electrostatic potential in that middle, with spin–orbit coupling in the valence edge. It and the interface energy are means of the cell's two interfaces. The interface energy is against the bulk semiconductor and the strained contact, whose strain energy is the learned potential's, at the chemical potentials given, which are in the middle of any range that is left free, and against the pure element for any added atoms. That with no reservoir has each cell at the potentials that favour it least, of those that the two crystals allow. A relaxation has settled once its forces are under 0.12 eV/Å and the next step promises under 0.03 eV, or once they are under 0.35 eV/Å and two steps have gained under 0.03 eV.", "check_against_measurements": {"summary": "This method failed its comparison with measurements on such contacts. Against published barriers of 12 compound contacts on Si and Ge, half of them sputtered nitrides and most with one reading, it was 0.30 eV off (root mean square). The difference between two contacts was 0.36 eV off, which is worse than the 0.26 eV of predicting none, and had the right sign in only 7 of 18 pairs that differ by 0.2 eV or more. Three of the nitrides, including the worst miss, had an amorphous layer at the interface, which the calculation lacks, but it fails without them too. SiGe and interface energies are unchecked. So these values are this method's, and aren't known to be a real contact's.", "properties": {}}, "notes": ["every interface is clean and at 0 K; the search lets the outer 3 to 4 Å of each crystal mix, which for a reactive metal can take up most or all of the contact, as that may be only 11 Å thick", "the search is short and can miss the lowest arrangement, and the barriers have no image lowering or band bending", "the k-mesh is shifted to leave out the zone's centre, so states at a band's very edge aren't sampled; a negative barrier means that the Fermi level lies in the band, and its size is rough", "VASP supplied the band edges' small steps from the k-mesh to the true extrema, and the spin–orbit shift", "SiGe is an ordered crystal, which stands for the alloy with equal parts"], "caution": "Some of these results are doubtful; see the notes after them.", "electron_barrier_eV": 0.51, "hole_barrier_eV": 0.53, "hse06_band_gap_eV": 1.03, "interface_energy_J_per_m2": 0.13, "interface_energy_with_no_reservoir_J_per_m2": 0.31, "values_are": "means over the cells", "cells_without_a_result": 0, "barrier_standard_error_eV": 0.1, "barrier_standard_error_is": "from the 0.14 eV by which such a contact's cells usually scatter", "chemical_potentials_against_the_elements_eV": {"Si": 0.01, "Ge": 0.01, "Zr": -0.21, "W": -0.1}, "cells": [{"contact_face": "(100)", "contact_strains_percent": [2.8, 2.8], "area_angstrom2": 61.5, "formula": "Ge32Si32W28Zr20", "electron_barrier_eV": 0.52, "hole_barrier_eV": 0.52, "interface_energy_J_per_m2": 0.08, "rough_electron_barriers_at_the_semiconductors_upper_and_lower_faces_from_the_field_in_its_middle_eV": [0.44, 0.59], "depth_of_the_deepest_atom_whose_bonding_differs_from_the_bulks_angstrom": 5.6, "k_mesh": [4, 4, 1], "largest_force_eV_per_angstrom": 0.238, "relaxation_settled": true, "thickest_mixed_layer_angstrom": 2.0, "contact_atoms": 48, "contact_atoms_over_3.6_angstrom_from_the_semiconductors": 28, "structure_from_the_learned_potential": {"lattice_angstrom": [[7.841, 0.0, 0.0], [0.0, 7.841, 0.0], [-0.227, -3.974, 36.277]], "species": ["W", "W", "W", "W", "Zr", "Zr", "W", "W", "W", "W", "Zr", "Zr", "Si", "Si", "Ge", "Si", "Ge", "Zr", "Zr", "Ge", "Ge", "Ge", "Ge", "Si", "Si", "Si", "Si", "Si", "Ge", "Ge", "Ge", "Ge", "Si", "Si", "Si", "Si", "Ge", "Ge", "Ge", "Ge", "Si", "Si", "Si", "Si", "Ge", "Ge", "Ge", "Ge", "Si", "Si", "Si", "Si", "Ge", "Ge", "Ge", "Ge", "Si", "Si", "Si", "Si", "Ge", "Ge", "Ge", "Ge", "Si", "Si", "Si", "Si", "Ge", "Ge", "Ge", "Ge", "Zr", "Zr", "Ge", "Ge", "Si", "Si", "Si", "Si", "Zr", "Zr", "W", "W", "W", "W", "Zr", "Zr", "W", "W", "W", "W", "Zr", "Zr", "W", "W", "W", "W", "Zr", "Zr", "W", "W", "W", "W", "Zr", "Zr", "W", "W", "W", "W", "Zr", "Zr"], "cartesian_positions_angstrom": [[7.705, 4.137, -13.619], [3.791, 8.039, -13.604], [5.773, 2.172, -13.594], [1.841, 6.107, -13.601], [4.734, 5.066, -12.743], [0.866, 1.172, -12.715], [1.904, 4.073, -11.89], [5.761, 8.051, -11.804], [3.761, 2.156, -11.741], [7.775, 6.114, -11.698], [6.796, 3.209, -10.778], [2.767, 7.076, -10.629], [5.619, 5.881, -10.408], [1.722, 2.202, -10.21], [7.745, 0.444, -10.059], [1.19, 4.809, -9.685], [4.67, 1.143, -9.559], [3.871, 4.011, -9.416], [7.33, 6.159, -8.259], [4.52, 6.463, -8.279], [1.986, 0.342, -7.762], [6.059, 3.152, -7.77], [1.966, 3.007, -7.609], [5.835, 0.627, -7.423], [4.022, 3.844, -6.414], [3.865, 0.033, -6.195], [0.069, 3.873, -6.356], [0.041, 0.036, -6.225], [3.921, 5.881, -4.852], [3.921, 1.96, -4.852], [0.0, 5.881, -4.852], [0.0, 1.96, -4.852], [5.881, 1.96, -3.465], [5.881, 5.881, -3.465], [1.96, 1.96, -3.465], [1.96, 5.881, -3.465], [5.881, 3.921, -2.079], [5.881, 0.0, -2.079], [1.96, 3.921, -2.079], [1.96, 0.0, -2.079], [0.0, 0.0, -0.693], [0.0, 3.921, -0.693], [3.921, 0.0, -0.693], [3.921, 3.921, -0.693], [0.0, 1.96, 0.693], [0.0, 5.881, 0.693], [3.921, 1.96, 0.693], [3.921, 5.881, 0.693], [1.96, 5.881, 2.079], [1.96, 1.96, 2.079], [5.881, 5.881, 2.079], [5.881, 1.96, 2.079], [1.96, 0.0, 3.465], [1.96, 3.921, 3.465], [5.881, 0.0, 3.465], [5.881, 3.921, 3.465], [3.921, 3.921, 4.852], [3.921, 0.0, 4.852], [7.841, 3.921, 4.852], [7.841, 0.0, 4.852], [3.925, 5.877, 6.21], [3.983, 1.964, 6.268], [7.904, 5.884, 6.268], [7.845, 1.956, 6.21], [5.864, 5.744, 7.593], [1.943, 1.824, 7.592], [5.971, 2.045, 7.711], [2.051, 5.966, 7.711], [1.646, 3.837, 8.81], [5.566, 7.758, 8.81], [1.824, 0.017, 9.322], [5.745, 3.938, 9.322], [7.795, 5.783, 9.809], [3.874, 1.863, 9.808], [2.309, 3.427, 11.21], [6.23, 7.348, 11.21], [7.407, 3.909, 11.805], [3.486, 7.829, 11.805], [1.793, 6.111, 11.808], [5.713, 2.19, 11.808], [4.58, 5.046, 12.379], [0.659, 1.126, 12.379], [7.49, 6.038, 13.242], [3.57, 2.118, 13.242], [5.468, 0.216, 13.455], [1.548, 4.137, 13.455], [2.583, 7.025, 14.31], [6.504, 3.104, 14.309], [7.507, 0.158, 15.182], [3.587, 4.079, 15.181], [5.532, 6.026, 15.188], [1.61, 2.105, 15.188], [0.62, 5.065, 16.122], [4.541, 1.145, 16.122], [1.611, 0.158, 17.044], [5.532, 4.079, 17.044], [3.573, 6.037, 17.06], [7.493, 2.117, 17.06], [2.591, 3.097, 17.989], [6.511, 7.017, 17.99], [3.574, 0.157, 18.926], [7.49, 4.074, 18.931], [1.61, 6.034, 18.926], [5.534, 2.119, 18.93], [4.555, 5.051, 19.862], [0.628, 1.134, 19.861], [5.536, 0.15, 20.808], [1.616, 4.075, 20.809], [7.499, 6.034, 20.801], [3.571, 2.118, 20.793], [6.508, 3.089, 21.75], [2.592, 7.002, 21.708]]}, "structure_relaxed_in_r2scan": {"lattice_angstrom": [[7.841, 0.0, 0.0], [0.0, 7.841, 0.0], [-0.169, -4.111, 36.244]], "species": ["W", "W", "W", "W", "Zr", "Zr", "W", "W", "W", "W", "Zr", "Zr", "Si", "Si", "Ge", "Si", "Ge", "Zr", "Zr", "Ge", "Ge", "Ge", "Ge", "Si", "Si", "Si", "Si", "Si", "Ge", "Ge", "Ge", "Ge", "Si", "Si", "Si", "Si", "Ge", "Ge", "Ge", "Ge", "Si", "Si", "Si", "Si", "Ge", "Ge", "Ge", "Ge", "Si", "Si", "Si", "Si", "Ge", "Ge", "Ge", "Ge", "Si", "Si", "Si", "Si", "Ge", "Ge", "Ge", "Ge", "Si", "Si", "Si", "Si", "Ge", "Ge", "Ge", "Ge", "Zr", "Zr", "Ge", "Ge", "Si", "Si", "Si", "Si", "Zr", "Zr", "W", "W", "W", "W", "Zr", "Zr", "W", "W", "W", "W", "Zr", "Zr", "W", "W", "W", "W", "Zr", "Zr", "W", "W", "W", "W", "Zr", "Zr", "W", "W", "W", "W", "Zr", "Zr"], "cartesian_positions_angstrom": [[7.675, 4.252, -13.649], [3.763, 8.15, -13.633], [5.738, 2.266, -13.645], [1.811, 6.23, -13.651], [4.699, 5.16, -12.812], [0.858, 1.281, -12.778], [1.868, 4.204, -11.952], [5.759, 8.151, -11.804], [3.75, 2.255, -11.805], [7.75, 6.208, -11.704], [6.766, 3.321, -10.83], [2.733, 7.103, -10.65], [5.548, 5.97, -10.47], [1.704, 2.373, -10.238], [7.812, 0.628, -10.176], [1.193, 4.856, -9.685], [4.623, 1.228, -9.619], [3.868, 4.065, -9.48], [7.376, 6.421, -8.487], [4.53, 6.378, -8.278], [1.974, 0.335, -7.743], [6.085, 3.216, -7.784], [1.944, 2.989, -7.644], [5.774, 0.7, -7.478], [4.031, 3.846, -6.424], [3.865, 0.031, -6.201], [0.06, 3.856, -6.336], [-0.02, 0.033, -6.218], [3.921, 5.881, -4.852], [3.921, 1.96, -4.852], [0.0, 5.881, -4.852], [0.0, 1.96, -4.852], [5.881, 1.96, -3.465], [5.881, 5.881, -3.465], [1.96, 1.96, -3.465], [1.96, 5.881, -3.465], [5.881, 3.921, -2.079], [5.881, 0.0, -2.079], [1.96, 3.921, -2.079], [1.96, 0.0, -2.079], [0.0, 0.0, -0.693], [0.0, 3.921, -0.693], [3.921, 0.0, -0.693], [3.921, 3.921, -0.693], [0.0, 1.96, 0.693], [0.0, 5.881, 0.693], [3.921, 1.96, 0.693], [3.921, 5.881, 0.693], [1.96, 5.881, 2.079], [1.96, 1.96, 2.079], [5.881, 5.881, 2.079], [5.881, 1.96, 2.079], [1.96, 0.0, 3.465], [1.96, 3.921, 3.465], [5.881, 0.0, 3.465], [5.881, 3.921, 3.465], [3.921, 3.921, 4.852], [3.921, 0.0, 4.852], [7.841, 3.921, 4.852], [7.841, 0.0, 4.852], [3.92, 5.887, 6.222], [3.985, 1.961, 6.28], [7.906, 5.882, 6.279], [7.84, 1.967, 6.221], [5.86, 5.739, 7.595], [1.938, 1.819, 7.595], [5.975, 2.048, 7.73], [2.054, 5.967, 7.732], [1.685, 3.824, 8.798], [5.611, 7.746, 8.796], [1.772, 0.053, 9.379], [5.693, 3.974, 9.38], [7.822, 5.718, 9.837], [3.902, 1.797, 9.831], [2.237, 3.346, 11.151], [6.151, 7.265, 11.151], [7.393, 3.856, 11.771], [3.473, 7.78, 11.77], [1.813, 6.1, 11.787], [5.732, 2.177, 11.785], [4.57, 4.998, 12.335], [0.649, 1.075, 12.337], [7.468, 6.019, 13.202], [3.548, 2.098, 13.204], [5.482, 0.177, 13.424], [1.56, 4.098, 13.422], [2.583, 7.004, 14.293], [6.504, 3.082, 14.295], [7.521, 0.135, 15.143], [3.599, 4.055, 15.142], [5.542, 5.995, 15.136], [1.62, 2.076, 15.136], [0.635, 5.037, 16.077], [4.556, 1.118, 16.078], [1.62, 0.14, 17.021], [5.542, 4.064, 17.02], [3.59, 6.01, 17.021], [7.511, 2.09, 17.024], [2.604, 3.076, 17.938], [6.528, 6.994, 17.934], [3.592, 0.129, 18.874], [7.508, 4.046, 18.878], [1.628, 6.004, 18.874], [5.554, 2.092, 18.88], [4.579, 5.028, 19.808], [0.648, 1.112, 19.81], [5.567, 0.12, 20.722], [1.634, 4.051, 20.733], [7.508, 6.008, 20.733], [3.592, 2.097, 20.722], [6.526, 3.058, 21.714], [2.622, 6.971, 21.641]]}}, {"contact_face": "(111)", "contact_strains_percent": [2.8, -1.1], "area_angstrom2": 76.9, "formula": "Ge42Si39W39Zr27", "electron_barrier_eV": 0.49, "hole_barrier_eV": 0.54, "interface_energy_J_per_m2": 0.19, "rough_electron_barriers_at_the_semiconductors_upper_and_lower_faces_from_the_field_in_its_middle_eV": [0.38, 0.61], "depth_of_the_deepest_atom_whose_bonding_differs_from_the_bulks_angstrom": 4.3, "k_mesh": [6, 2, 1], "largest_force_eV_per_angstrom": 0.074, "relaxation_settled": true, "thickest_mixed_layer_angstrom": 2.3, "contact_atoms": 66, "contact_atoms_over_3.6_angstrom_from_the_semiconductors": 45, "structure_from_the_learned_potential": {"lattice_angstrom": [[3.921, 3.921, 0.0], [-11.762, 7.841, 0.0], [2.535, 0.74, 38.002]], "species": ["W", "W", "W", "W", "W", "W", "W", "W", "W", "Zr", "Zr", "Zr", "W", "W", "W", "Zr", "Zr", "Zr", "Si", "Si", "Si", "Si", "Ge", "Ge", "Ge", "Zr", "Zr", "Si", "Ge", "Ge", "Ge", "Ge", "Ge", "Si", "Si", "Si", "Si", "Si", "Ge", "Ge", "Ge", "Ge", "Ge", "Si", "Si", "Si", "Si", "Si", "Ge", "Ge", "Ge", "Ge", "Ge", "Si", "Si", "Si", "Si", "Si", "Ge", "Ge", "Ge", "Ge", "Ge", "Si", "Si", "Si", "Si", "Si", "Ge", "Ge", "Ge", "Ge", "Ge", "Si", "Si", "Si", "Si", "Si", "Ge", "Ge", "Ge", "Ge", "Ge", "Si", "Si", "Si", "Si", "Si", "Zr", "Ge", "Ge", "Ge", "Ge", "Ge", "Ge", "Ge", "Ge", "Si", "Si", "Si", "Ge", "Si", "Zr", "Zr", "Zr", "W", "W", "W", "Zr", "Zr", "Zr", "W", "W", "W", "W", "W", "W", "W", "W", "W", "Zr", "Zr", "Zr", "W", "W", "W", "Zr", "Zr", "Zr", "W", "W", "W", "W", "W", "W", "W", "W", "W", "Zr", "Zr", "Zr", "W", "W", "W", "Zr", "Zr", "Zr"], "cartesian_positions_angstrom": [[-5.288, 7.374, -14.141], [-5.926, 9.991, -14.145], [-10.472, 8.725, -14.14], [-7.252, 5.402, -14.135], [-4.624, 4.759, -14.115], [-8.524, 10.671, -14.133], [-2.002, 4.115, -14.101], [-0.039, 6.08, -14.094], [0.642, 3.49, -14.085], [-2.683, 6.696, -12.564], [-1.297, 1.592, -12.536], [-7.881, 7.993, -12.556], [-5.772, 5.813, -11.962], [-7.003, 11.155, -11.981], [-0.456, 4.563, -11.882], [-3.617, 3.685, -11.398], [-4.876, 8.882, -11.377], [1.792, 2.523, -11.309], [-4.175, 6.318, -10.162], [-1.877, 5.471, -10.114], [-0.155, 0.748, -10.171], [-9.392, 7.792, -10.098], [-2.328, 8.057, -9.976], [1.248, 5.288, -10.003], [-7.462, 9.453, -10.133], [-6.886, 6.826, -9.476], [-0.608, 3.177, -9.227], [-5.462, 9.238, -8.649], [1.963, 3.678, -7.988], [-1.939, 7.365, -7.562], [-9.754, 7.503, -7.663], [-2.03, 4.781, -7.545], [-5.72, 7.302, -7.225], [-0.054, -0.019, -6.379], [-3.776, 7.836, -6.132], [-7.833, 7.818, -6.228], [0.03, 3.944, -6.356], [-3.904, 3.965, -6.275], [0.0, 1.96, -4.852], [-7.841, 5.881, -4.852], [-7.841, 9.802, -4.852], [0.0, 5.881, -4.852], [-3.921, 5.881, -4.852], [-5.881, 9.802, -3.465], [-1.96, 5.881, -3.465], [-5.881, 5.881, -3.465], [1.96, 1.96, -3.465], [-1.96, 1.96, -3.465], [-9.802, 7.841, -2.079], [-5.881, 3.921, -2.079], [-5.881, 7.841, -2.079], [1.96, 3.921, -2.079], [-1.96, 3.921, -2.079], [-3.921, 7.841, -0.693], [0.0, 3.921, -0.693], [-3.921, 3.921, -0.693], [-7.841, 7.841, -0.693], [0.0, 0.0, -0.693], [-7.841, 5.881, 0.693], [0.0, 5.881, 0.693], [-3.921, 5.881, 0.693], [-7.841, 9.802, 0.693], [0.0, 1.96, 0.693], [-1.96, 5.881, 2.079], [1.96, 1.96, 2.079], [-1.96, 1.96, 2.079], [-5.881, 5.881, 2.079], [-5.881, 9.802, 2.079], [-5.881, 3.921, 3.465], [1.96, 3.921, 3.465], [-1.96, 3.921, 3.465], [-5.881, 7.841, 3.465], [-9.802, 7.841, 3.465], [0.0, 3.921, 4.852], [-7.841, 7.841, 4.852], [0.0, 0.0, 4.852], [-3.921, 3.921, 4.852], [-3.921, 7.841, 4.852], [-0.092, 5.854, 6.237], [-7.859, 9.833, 6.225], [-0.026, 1.974, 6.249], [-3.935, 5.888, 6.278], [-7.721, 5.854, 6.228], [-5.828, 9.814, 7.54], [-2.043, 1.962, 7.577], [1.932, 2.061, 7.644], [-2.016, 5.839, 7.79], [-5.797, 5.912, 7.852], [-4.119, 7.99, 8.831], [-9.338, 7.872, 8.753], [-2.448, 3.794, 9.05], [1.882, 4.02, 9.048], [-5.063, 3.821, 9.081], [-6.851, 8.125, 9.286], [-4.495, 6.147, 10.919], [-7.447, 6.247, 10.888], [0.36, 4.814, 10.94], [-0.585, 0.408, 10.955], [-2.535, 7.925, 11.099], [-10.028, 7.533, 11.027], [-7.903, 9.638, 11.065], [-1.349, 3.08, 11.13], [-3.942, 3.503, 12.26], [-5.422, 8.625, 12.229], [1.271, 2.245, 12.338], [-1.808, 1.357, 12.888], [-8.343, 7.803, 12.862], [-3.049, 6.444, 13.002], [-6.175, 5.641, 13.44], [-0.932, 4.402, 13.519], [-7.473, 10.956, 13.528], [-4.225, 7.642, 15.045], [-6.825, 8.287, 15.035], [-8.797, 6.318, 15.032], [-2.891, 2.423, 15.08], [-9.432, 8.966, 15.058], [1.678, 3.737, 15.074], [-0.27, 1.79, 15.079], [-1.584, 6.99, 15.102], [-3.564, 5.011, 15.099], [-7.48, 10.921, 16.726], [-6.193, 5.691, 16.716], [-0.944, 4.384, 16.75], [-5.316, 8.742, 17.237], [-4.007, 3.516, 17.274], [1.232, 2.213, 17.272], [-8.365, 7.877, 17.812], [-3.146, 6.571, 17.834], [-1.824, 1.343, 17.843], [-7.725, 5.271, 19.458], [-2.49, 3.962, 19.486], [-9.02, 10.503, 19.476], [-5.765, 7.231, 19.461], [-0.53, 5.924, 19.486], [-10.982, 8.541, 19.48], [-6.409, 9.846, 19.46], [-5.108, 4.616, 19.476], [0.129, 3.314, 19.486], [-8.38, 7.896, 21.105], [-3.158, 6.579, 21.116], [-1.84, 1.362, 21.133], [-6.215, 5.714, 21.67], [-0.975, 4.41, 21.697], [-7.506, 10.957, 21.686], [-5.344, 8.77, 22.2], [-4.038, 3.533, 22.218], [1.205, 2.252, 22.227]]}, "structure_relaxed_in_r2scan": {"lattice_angstrom": [[3.921, 3.921, 0.0], [-11.762, 7.841, 0.0], [2.61, 0.716, 37.947]], "species": ["W", "W", "W", "W", "W", "W", "W", "W", "W", "Zr", "Zr", "Zr", "W", "W", "W", "Zr", "Zr", "Zr", "Si", "Si", "Si", "Si", "Ge", "Ge", "Ge", "Zr", "Zr", "Si", "Ge", "Ge", "Ge", "Ge", "Ge", "Si", "Si", "Si", "Si", "Si", "Ge", "Ge", "Ge", "Ge", "Ge", "Si", "Si", "Si", "Si", "Si", "Ge", "Ge", "Ge", "Ge", "Ge", "Si", "Si", "Si", "Si", "Si", "Ge", "Ge", "Ge", "Ge", "Ge", "Si", "Si", "Si", "Si", "Si", "Ge", "Ge", "Ge", "Ge", "Ge", "Si", "Si", "Si", "Si", "Si", "Ge", "Ge", "Ge", "Ge", "Ge", "Si", "Si", "Si", "Si", "Si", "Zr", "Ge", "Ge", "Ge", "Ge", "Ge", "Ge", "Ge", "Ge", "Si", "Si", "Si", "Ge", "Si", "Zr", "Zr", "Zr", "W", "W", "W", "Zr", "Zr", "Zr", "W", "W", "W", "W", "W", "W", "W", "W", "W", "Zr", "Zr", "Zr", "W", "W", "W", "Zr", "Zr", "Zr", "W", "W", "W", "W", "W", "W", "W", "W", "W", "Zr", "Zr", "Zr", "W", "W", "W", "Zr", "Zr", "Zr"], "cartesian_positions_angstrom": [[-5.354, 7.385, -14.13], [-6.0, 10.005, -14.116], [-10.544, 8.726, -14.108], [-7.317, 5.41, -14.126], [-4.688, 4.767, -14.129], [-8.604, 10.68, -14.094], [-2.066, 4.119, -14.102], [-0.106, 6.08, -14.096], [0.56, 3.49, -14.064], [-2.753, 6.704, -12.572], [-1.384, 1.594, -12.503], [-7.938, 8.002, -12.543], [-5.839, 5.8, -11.951], [-7.047, 11.162, -11.931], [-0.548, 4.576, -11.838], [-3.667, 3.697, -11.488], [-4.931, 8.894, -11.406], [1.689, 2.5, -11.322], [-4.258, 6.285, -10.123], [-2.038, 5.417, -10.06], [-0.27, 0.718, -10.101], [-9.41, 7.804, -10.069], [-2.425, 8.004, -9.972], [1.139, 5.334, -9.972], [-7.506, 9.425, -10.115], [-6.968, 6.786, -9.43], [-0.653, 3.158, -9.217], [-5.55, 9.224, -8.643], [2.026, 3.603, -8.054], [-1.919, 7.418, -7.551], [-9.755, 7.502, -7.649], [-1.98, 4.851, -7.527], [-5.706, 7.255, -7.237], [-0.061, -0.032, -6.346], [-3.783, 7.837, -6.121], [-7.806, 7.82, -6.22], [0.081, 3.937, -6.371], [-3.862, 3.982, -6.28], [0.0, 1.96, -4.852], [-7.841, 5.881, -4.852], [-7.841, 9.802, -4.852], [0.0, 5.881, -4.852], [-3.921, 5.881, -4.852], [-5.881, 9.802, -3.465], [-1.96, 5.881, -3.465], [-5.881, 5.881, -3.465], [1.96, 1.96, -3.465], [-1.96, 1.96, -3.465], [-9.802, 7.841, -2.079], [-5.881, 3.921, -2.079], [-5.881, 7.841, -2.079], [1.96, 3.921, -2.079], [-1.96, 3.921, -2.079], [-3.921, 7.841, -0.693], [0.0, 3.921, -0.693], [-3.921, 3.921, -0.693], [-7.841, 7.841, -0.693], [0.0, 0.0, -0.693], [-7.841, 5.881, 0.693], [0.0, 5.881, 0.693], [-3.921, 5.881, 0.693], [-7.841, 9.802, 0.693], [0.0, 1.96, 0.693], [-1.96, 5.881, 2.079], [1.96, 1.96, 2.079], [-1.96, 1.96, 2.079], [-5.881, 5.881, 2.079], [-5.881, 9.802, 2.079], [-5.881, 3.921, 3.465], [1.96, 3.921, 3.465], [-1.96, 3.921, 3.465], [-5.881, 7.841, 3.465], [-9.802, 7.841, 3.465], [0.0, 3.921, 4.852], [-7.841, 7.841, 4.852], [0.0, 0.0, 4.852], [-3.921, 3.921, 4.852], [-3.921, 7.841, 4.852], [-0.081, 5.848, 6.222], [-7.871, 9.828, 6.239], [-0.02, 1.98, 6.235], [-3.939, 5.895, 6.274], [-7.738, 5.861, 6.232], [-5.846, 9.818, 7.544], [-2.029, 1.974, 7.546], [1.912, 2.075, 7.658], [-1.981, 5.815, 7.761], [-5.813, 5.92, 7.833], [-4.207, 7.996, 8.864], [-9.361, 7.88, 8.741], [-2.453, 3.79, 9.023], [1.906, 4.056, 9.031], [-5.089, 3.843, 9.01], [-6.903, 8.106, 9.286], [-4.531, 6.138, 10.941], [-7.503, 6.187, 10.849], [0.372, 4.797, 10.953], [-0.593, 0.403, 10.944], [-2.488, 7.922, 11.061], [-10.06, 7.575, 11.013], [-7.924, 9.66, 11.033], [-1.388, 3.132, 11.13], [-3.969, 3.496, 12.356], [-5.44, 8.617, 12.261], [1.235, 2.219, 12.422], [-1.81, 1.369, 12.894], [-8.345, 7.804, 12.849], [-3.078, 6.481, 12.976], [-6.204, 5.633, 13.449], [-0.93, 4.399, 13.545], [-7.483, 10.936, 13.528], [-4.236, 7.624, 15.058], [-6.846, 8.284, 15.043], [-8.808, 6.313, 15.04], [-2.895, 2.42, 15.104], [-9.445, 8.95, 15.074], [1.668, 3.728, 15.088], [-0.29, 1.773, 15.094], [-1.593, 6.986, 15.104], [-3.568, 5.01, 15.104], [-7.49, 10.909, 16.717], [-6.198, 5.683, 16.695], [-0.948, 4.377, 16.747], [-5.324, 8.728, 17.245], [-4.01, 3.508, 17.282], [1.232, 2.198, 17.281], [-8.365, 7.863, 17.798], [-3.149, 6.561, 17.813], [-1.82, 1.33, 17.828], [-7.731, 5.26, 19.44], [-2.494, 3.948, 19.467], [-9.021, 10.489, 19.465], [-5.769, 7.218, 19.444], [-0.531, 5.911, 19.464], [-10.983, 8.527, 19.466], [-6.413, 9.834, 19.451], [-5.116, 4.606, 19.45], [0.127, 3.298, 19.468], [-8.386, 7.885, 21.099], [-3.165, 6.574, 21.09], [-1.839, 1.346, 21.12], [-6.222, 5.703, 21.628], [-0.978, 4.393, 21.644], [-7.507, 10.941, 21.655], [-5.34, 8.757, 22.186], [-4.035, 3.521, 22.184], [1.207, 2.228, 22.216]]}}], "notes_on_the_results": {"notes": ["in all of its cells the two crystals have mixed, so the interface isn't abrupt: the barrier there is that of the mixed layer found, and not of the contact's own crystal and face, and the interface energy includes the heat of that reaction, as far as this thin cell and short search let it go", "the search could add or remove atoms at the chemical potentials given, as if from a reservoir, and the interface energy includes what that gained; had the two crystals been their only source, with pure elements left over, the same cells would give 0.31 J/m², or less if those elements reacted in turn"]}, "run_times": ["structure search with the learned potential PET-MAD, 2 runs (112 to 147 atoms): 506 to 796 s each on 16 vCPUs (AMD EPYC).", "r²SCAN relaxation in our DFT code, 2 runs (112 to 147 atoms): 138 to 322 s each on 16 vCPUs (AMD EPYC).", "r²SCAN single point in our DFT code (112 atoms): 322 s on 16 vCPUs (AMD EPYC).", "r²SCAN single point in our DFT code (147 atoms): 421 s on 16 vCPUs (Intel Xeon)."]}